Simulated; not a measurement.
{"property": "capture of carriers at a defect's level", "host": "silicon", "formula": "Si", "space_group": "Fd-3m", "defect": "Ge on a site of Si next to Zn on a site of Si", "symbol": "Ge_Si–Zn_Si", "level": "(0/-1)", "series": ["Capture at the levels of Ge_Si–Zn_Si in silicon", "Capture at the (0/-1) level of Ge_Si in silicon, alone and with a neighbouring defect", "Capture at the (0/-1) level of Zn_Si in silicon, alone and with a neighbouring defect"], "method": "Every value is calculated by DFT, and not measured, in our plane-wave PAW DFT code. Each is under its method's name: the screened hybrid HSE06; DD-r²SCAN, which is r²SCAN with a share of 1/ε∞ = 0.089 of unscreened exact exchange; the middle-range hybrid HISS; or plain r²SCAN, whose gap is too narrow. The cell has 216 sites, on r²SCAN's lattice, with a shifted 2×2×2 k-mesh and smooth cutoffs centred on 300 eV (HSE06 and HISS) and 360 eV (DD-r²SCAN and r²SCAN). Each charge's start came from a search of many sites, shapes and spins in r²SCAN and HSE06, on an earlier build. HSE06 relaxed those starts. To find two states that a downhill path joins, one charge's structure is then given the other charge and relaxed. Each method relaxed both states at those spins, and followed each along the line through the minima, with closed shells kept unpolarised. Lower electronic states were searched for at both minima's structures, and not at the other points. The points take a looser SCF tolerance than the default, which moved a test's energy by under 0.2 meV. Where the carrier leaves its orbital on the defect, the difference of the two curves is extended as a straight line. Levels have Kumagai and Oba's correction (Phys. Rev. B 89, 195205), and count from that method's own band edges. Cross-sections follow Alkauskas, Yan and Van de Walle (Phys. Rev. B 90, 075202), on each method's anharmonic curves. All take HSE06's electron–phonon coupling with the bands within 26 meV of the edge, uncorrected for the cell's charge, and a point charge's Sommerfeld factor at HSE06's harmonic mean mass. That analysis is by our own code. There is no spin–orbit coupling, dispersion term, vibrational entropy or narrowing of the gap by vibrations.", "lab_check": {"result": "This kind missed most of the marks that were set before it was compared with measurements. Only its levels passed. The figures are HSE06's, mostly for Si, Ge and GaN, and no gate oxide or silicon nitride was checked.", "levels": "Passed in HSE06 and DD-r²SCAN, and missed in the other two. 55 of 57 were found, and missed by 0.13 eV on average (10% of the gap), and by up to 0.67. DD-r²SCAN's missed by 0.13, HISS's by 0.18 and r²SCAN's by 0.28. Differences within a host missed by 0.14 eV, which is 90% of their mean size, though those over 0.2 eV had the right sign in 93% of pairs. The only three in oxides (Ga₂O₃ and ZnO) were all about 0.4 eV too shallow (34 to 71% of their depth). HSE06's gaps of GaN and AlN are 8% too narrow, and the other hybrids' 5 to 16% too wide. Oxides' gaps may be further off.", "relaxation_energies": "Missed. 20 were too large by 0.17 eV on average (53% of the measured mean), as an offset and not a factor, and the other hybrids' were larger still. In GaN about 0.07 eV of that comes from how the measured ones are defined. Changes within a host were good to 28%, and those over 0.1 eV had the right sign in 96% of pairs. Ten phonon energies were 37% too low, largely as they leave out the ions beyond the cell.", "light": "Missed. All 16 energies were too low, by 0.45 eV on average (17%; DD-r²SCAN's missed by 12% and HISS's by 11%) and by up to 1.3 in ZnO, though changes over 0.2 eV within a host all had the right sign. Ten widths in GaN were within 11% on average, but their order was unreliable.", "cross_sections": "Missed badly. 30 of 44 got a value. The 16 that release under three times their relaxation energy were off by a median factor of 10, and by up to 10⁵. The other 14 were off by a median factor of about 6,000, and by up to 10¹⁰ or more, nearly all too low, as were all 7 at attractive centres.", "barriers": "Missed. The cross-sections' own had a value for only 11, which missed by 0.02 eV on average, or as much as their size. Of the 16 classical barriers on the curves, 8 were under 0.1 eV, and the rest were 0.12 to 2.3 eV. So a high barrier or a small cross-section here doesn't show that the real capture is slow."}, "known_error": "A random sample, of 69 levels of 25 defects, was repeated in HSE06 in a cell about twice as large, at one k-point. In gaps over 2 eV the levels moved by 0.3% of the gap on average, the relaxation energies by 1.5% of their mean and the barriers by 5% of theirs. In narrower gaps those were 1.3%, 7% and 27%, the last mostly in a few cases. Cross-sections typically moved under twofold, but at worst by over 10⁵ (in Ge). By the later, fuller set of those repeats, about one in nine distances between the minima, and one in seven Huang–Rhys factors, moved by 10% or more. Searching 26 crossings in all coordinates changed their barriers by about 20% of their mean, and lowered 5 by over 0.1 eV. In a small cell, VASP's HSE06 repeated 172 sums of the two relaxation energies to 0.3% of their mean in the wider gaps, and to 0.5% in the narrower. In one more it ended in another electronic state, and was 55% higher. A barrier that rests on an extended curve is rough. Searching 61 defects again, with three times the random moves, found a lower state at 7 of their 183 stable charges (4%).", "definitions": "Q is the mass-weighted distance along the straight line from the higher charge's minimum (x = 0) to the lower's (x = 1). A charge's relaxation energy is its energy at the other's structure above its own minimum. Its phonon energy is from the cell's curvature along Q about that minimum, and its Huang–Rhys factor counts the phonons in its relaxation. A barrier on the curves is the least classical energy at which the two states meet, with the carrier at its band's edge. Tunnelling or a crossing off the line can make a real activation energy far lower, and a repulsive centre's field adds to it. Marcus's is (released − λ)²/4λ, for the mean relaxation energy λ, where the two are within twofold. A capture is inverted if it releases more than the final charge's relaxation energy. Light's energies are vertical ones, between the level and that band's edge. They're given where they lie in the gap and both charges keep the carrier on the defect, and don't show that it glows. A width is at half height, for a Gaussian. It takes one vibration along the line for all those in the cell, and so is narrower than they would give wherever soft and stiff ones both take part. A cross-section is for direct capture by many phonons alone, into one final structure, and is the coefficient over √(3kT/m), with the density-of-states mass. It leaves out capture through excited or hydrogen-like states, other vibrations, Auger capture and light, so a real one can be far larger. The carrier is taken to be in its band, though many oxides trap holes by themselves. A host's atom between the sites, with an empty site beside it, has sometimes just swung aside by about 1 Å, with its bonds whole. A small v is a vacancy.", "notes_with_values_in_HSE06_unless_they_name_another_method": ["Some of these results are doubtful; see the notes after them."], "band_gap_eV": {"HSE06": 1.14, "DD-r²SCAN": 1.15, "HISS": 1.42, "r²SCAN": 0.77}, "level_above_valence_band_eV": {"HSE06": 0.31, "DD-r²SCAN": 0.3, "HISS": 0.44, "r²SCAN": 0.21}, "distance_between_the_minima_u½Å": {"HSE06": 1.34, "DD-r²SCAN": 1.24, "HISS": 1.44, "r²SCAN": 1.03}, "longest_move_of_an_atom_Å": {"HSE06": 0.08, "DD-r²SCAN": 0.08, "HISS": 0.1, "r²SCAN": 0.06}, "states": [{"charge": 0, "net_spin_μB": 2, "structure_in_HSE06": "One Zn lies on a 4-fold site of Si, with 3 Si at 2.36 to 2.49 Å and 1 Ge at 2.54 Å. One Ge lies on a 4-fold site of Si, with 3 Si at 2.38 to 2.39 Å and 1 Zn at 2.54 Å. Those two atoms are 2.54 Å apart.", "relaxation_is_a_rough_one_from_an_extended_curve_in": "HSE06 and DD-r²SCAN", "relaxation_energy_eV": {"HSE06": 0.11, "DD-r²SCAN": 0.1, "HISS": 0.16, "r²SCAN": 0.05}, "phonon_energy_meV": {"HSE06": 23, "DD-r²SCAN": 23, "HISS": 24, "r²SCAN": 21}, "Huang_Rhys_factor": {"HSE06": 5.0, "DD-r²SCAN": 4.4, "HISS": 6.4, "r²SCAN": 2.4}}, {"charge": -1, "net_spin_μB": 1, "structure_in_HSE06": "One Zn lies on a 4-fold site of Si, with 3 Si at 2.35 Å and 1 Ge at 2.57 Å. One Ge lies on a 4-fold site of Si, with 3 Si at 2.38 Å and 1 Zn at 2.57 Å. Those two atoms are 2.57 Å apart.", "relaxation_energy_eV": {"HSE06": 0.13, "DD-r²SCAN": 0.11, "HISS": 0.18, "r²SCAN": 0.04}, "phonon_energy_meV": {"HSE06": 27, "DD-r²SCAN": 26, "HISS": 29, "r²SCAN": 21}, "Huang_Rhys_factor": {"HSE06": 4.9, "DD-r²SCAN": 4.2, "HISS": 6.3, "r²SCAN": 1.8}}], "electron_capture": {"reaction": "Ge_Si–Zn_Si(0) + e⁻ → Ge_Si–Zn_Si(-1)", "centre": "neutral", "energy_released_eV": {"HSE06": 0.83, "DD-r²SCAN": 0.85, "HISS": 0.98, "r²SCAN": 0.57}, "barrier_rests_on_an_extended_curve_in": "HSE06, DD-r²SCAN and HISS", "barrier_on_the_curves_eV": {"HSE06": 1.15, "DD-r²SCAN": 1.57, "HISS": 0.84, "r²SCAN": "not found, as too few points count"}, "Marcus's_barrier_eV": {"HSE06": 1.03, "DD-r²SCAN": 1.29, "HISS": 0.97, "r²SCAN": 1.54}, "emitted_light_eV": {"HSE06": 0.7, "DD-r²SCAN": 0.74, "HISS": 0.8, "r²SCAN": 0.53}, "its_width_at_0_K_eV": {"HSE06": 0.11, "DD-r²SCAN": 0.1, "HISS": 0.15, "r²SCAN": 0.07}, "absorbed_light_that_frees_the_carrier_eV": {"HISS": 1.13, "r²SCAN": 0.62}, "doubts_on_the_cross_section": "In HSE06 the capture releases over three times its relaxation energy, where one vibration gives far too little, and other routes usually take over.", "direct_multiphonon_cross_section_at_300_K_cm²": {"HSE06": "under 1e-24", "DD-r²SCAN": "under 1e-24", "HISS": "under 1e-24"}, "in_HSE06": {"coupling_eV_per_u½Å": 0.0067, "coupling_taken_at": "Ge_Si–Zn_Si(0)", "Sommerfeld_factor_at_300_K": 1.0}}, "hole_capture": {"reaction": "Ge_Si–Zn_Si(-1) + h⁺ → Ge_Si–Zn_Si(0)", "centre": "attractive", "energy_released_eV": {"HSE06": 0.31, "DD-r²SCAN": 0.3, "HISS": 0.44, "r²SCAN": 0.21}, "barrier_rests_on_an_extended_curve_in": "HSE06, DD-r²SCAN, HISS and r²SCAN", "barrier_on_the_curves_eV": {"HSE06": 0.1, "DD-r²SCAN": 0.12, "HISS": 0.19, "r²SCAN": "0.2 to 0.3, by where the extension begins"}, "Marcus's_barrier_eV": {"HSE06": 0.07, "DD-r²SCAN": 0.09, "HISS": 0.11, "r²SCAN": 0.15}, "emitted_light_eV": {"HISS": 0.28, "r²SCAN": 0.16}, "its_width_at_0_K_eV": {"HISS": 0.14}, "absorbed_light_that_frees_the_carrier_eV": {"HSE06": 0.44, "DD-r²SCAN": 0.41, "HISS": 0.62, "r²SCAN": 0.25}, "direct_multiphonon_cross_section_at_300_K_cm²": {"HSE06": 3.4e-14, "DD-r²SCAN": 2.3e-14, "HISS": 5.2e-15}, "its_range_among_the_hybrids_in_decades": 0.8, "in_HSE06": {"coupling_eV_per_u½Å": 0.04, "coupling_taken_at": "Ge_Si–Zn_Si(0)", "Sommerfeld_factor_at_300_K": 6.9, "coefficient_at_300_K_cm³_per_s": 5.2e-07, "cross_section_cm²": {"150 K": 2.4e-14, "450 K": 4.3e-14}, "its_activation_energy_near_300_K_eV": 0.02}}, "agreement_between_methods": {"the_level_lies": {"in the gap's lower half": "HSE06, DD-r²SCAN, HISS and r²SCAN"}, "the_lower_barrier_on_the_curves_is": {"the hole's": "HSE06, DD-r²SCAN and HISS"}, "the_electron's_capture_is": {"inverted": "HSE06, DD-r²SCAN, HISS and r²SCAN"}, "the_hole's_capture_is": {"inverted": "HSE06, DD-r²SCAN, HISS and r²SCAN"}, "range_of_λ_among_the_hybrids_as_percent_of_its_mean": 48}, "atoms_in_HSE06": {"orbital_that_takes_the_carrier": "By Löwdin's projections at x = 0.5 and one k-point, which can make like atoms differ, it has 35% on Si6 (mostly p), 7% on Si2 (mostly p) and 7% on Si1 (mostly p), and 14% on the half of the atoms that is furthest from the defect.", "bonds_and_near_distances_that_change_most_Å_from_0_to_-1": ["Si6–Zn1 2.486 → 2.348", "Zn1–Ge1 2.543 → 2.567", "Si12–Si10 2.365 → 2.342", "Si11–Si9 2.365 → 2.342", "Si1–Si7 2.354 → 2.331", "Si2–Si8 2.354 → 2.332"], "columns": "atom | place at x = 0, in Å from the defect's middle | move to x = 1, in Å | moments at x = 0 and 1, in μB", "nearest_atoms": ["Zn1 | 0.72 0.77 0.72 | 0.06 -0.03 0.06 | 0.27 0.13", "Ge1 | -0.72 -0.77 -0.72 | 0.01 0.02 0.01 | 0.29 0.30", "Si1 | 2.11 1.99 -0.74 | -0.07 0.01 0.00 | 0.09 0.03", "Si2 | -0.74 1.99 2.11 | 0.01 0.02 -0.07 | 0.09 0.03", "Si3 | -2.07 -2.10 0.73 | 0.02 0.01 0.00 | 0.04 0.04", "Si4 | 0.73 -2.10 -2.07 | 0.00 0.00 0.01 | 0.04 0.04", "Si5 | -2.06 0.69 -2.06 | 0.01 0.01 0.01 | 0.05 0.04", "Si6 | 2.10 -0.78 2.10 | -0.05 0.00 -0.05 | 0.27 0.03", "Si7 | 0.71 3.36 -2.04 | 0.00 0.03 -0.02 | 0.03 0.00", "Si8 | -2.04 3.36 0.71 | -0.02 0.03 0.00 | 0.03 0.00", "Si9 | 3.42 -2.08 0.67 | 0.01 -0.02 0.04 | 0.03 0.00", "Si10 | 0.67 -2.08 3.42 | 0.04 -0.02 0.01 | 0.03 0.00", "Si11 | 4.77 -3.44 2.04 | 0.01 -0.02 0.00 | 0.03 0.00", "Si12 | 2.04 -3.44 4.77 | 0.00 -0.02 0.01 | 0.03 0.00"]}, "curves_in_HSE06": {"columns": "x | Q in u½Å | the cell's energy in eV above its own minimum, of Ge_Si–Zn_Si(0) | of Ge_Si–Zn_Si(-1). Brackets mark a point that the curve leaves out, as one charge's electrons are changing their state there or before it, and a dash one that wasn't obtained.", "points": ["-5.05 | -6.74 | 2.560 | –", "-3.63 | -4.84 | 1.384 | –", "-2.33 | -3.11 | 0.590 | –", "-1.11 | -1.48 | 0.137 | (0.326)", "0.00 | 0.00 | 0.000 | 0.130", "0.25 | 0.33 | 0.007 | 0.078", "0.50 | 0.67 | 0.028 | 0.036", "0.75 | 1.00 | 0.063 | 0.009", "1.00 | 1.34 | (0.092) | 0.000", "1.98 | 2.65 | (0.269) | 0.158", "2.89 | 3.85 | (0.740) | 0.630", "3.73 | 4.99 | (1.535) | 1.432", "4.56 | 6.10 | (2.730) | 2.636"]}, "host_crystal": {"primitive_cell_Å": ["0.0000 2.7221 -2.7221", "-2.7221 -2.7221 0.0000", "0.0000 2.7221 2.7221"], "supercell_matrix": [[-3, -6, -3], [-3, 0, 3], [-3, 0, -3]], "nearest_image_Å": 16.3, "means_over_directions_in_HSE06": {"optical_permittivity": 11.22, "static_permittivity": 11.2}, "masses_of_one_band_and_valley_in_HSE06": {"electron": {"density_of_states": 0.32, "harmonic_mean": 0.26}, "hole": {"density_of_states": 0.57, "harmonic_mean": 0.22}}}, "notes_on_the_results": {"notes_with_values_in_HSE06_unless_they_name_another_method": ["Ge_Si–Zn_Si(0) has parallel spins that are shared among several atoms, which a hybrid's single determinant may favour too much.", "In the search for starts Ge_Si–Zn_Si(0) had another spin within 0.1 eV, so its spin is undecided.", "In r²SCAN the range of the hole's barrier includes an extension from a point at which two orbitals seem to mix, which tends to be too high.", "In r²SCAN the curves leave out one or more points at or between the minima, from where the energy or slope breaks from their trend, so barriers beyond that are less sure.", "In r²SCAN part of the carrier's orbital lies far from the defect's middle, so its values may depend on the cell's size."]}, "run_times": ["HSE06 relaxation and search for lower electronic states in our DFT code, 3 runs (216 atoms): 37 to 92 s each on one H100.", "HSE06 in our DFT code: both charges' relaxations, the points of both curves, and the searches for lower electronic states (216 atoms): 359 s on one H100.", "HSE06 relaxation of the perfect supercell, and band edges in the primitive cell, in our DFT code (216 atoms): 23 s on one H200.", "HSE06 electron–phonon couplings with the band edges in our DFT code (216 atoms): 311 s on one H100.", "DD-r²SCAN in our DFT code: both charges' relaxations, the points of both curves, and the searches for lower electronic states (216 atoms): 688 s on one H100.", "DD-r²SCAN relaxation of the perfect supercell, and band edges in the primitive cell, in our DFT code (216 atoms): 19 s on one H200.", "HISS in our DFT code: both charges' relaxations, the points of both curves, and the searches for lower electronic states (216 atoms): 400 s on one H100.", "HISS relaxation of the perfect supercell, and band edges in the primitive cell, in our DFT code (216 atoms): 29 s on one H100.", "r²SCAN in our DFT code: both charges' relaxations, the points of both curves, and the searches for lower electronic states (216 atoms): 7,067 s on 32 vCPUs (Intel Xeon).", "r²SCAN relaxation of the perfect supercell, and band edges in the primitive cell, in our DFT code (216 atoms): 34 s on 32 vCPUs (AMD EPYC)."]}